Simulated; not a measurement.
{"property": "XPS core-level shifts at a defect", "host": "rhombohedral LaAlO₃", "formula": "LaAlO3", "space_group": "R-3c", "defect": "Hf on a site of Al next to a vacancy of La", "symbol": "Hf_Al–v_La(-2)", "charge": -2, "series": ["Core-level shifts of Hf in rhombohedral LaAlO₃", "Core-level shifts of the host's atoms around a guest on a site of Al next to a vacancy of La in rhombohedral LaAlO₃"], "method": "Every value is calculated by DFT, and not measured, in the plane-wave PAW program VASP 6.6.1. The cell has 160 sites, on a lattice from r²SCAN in our DFT code, with one mean-value k-point, a cutoff of 410 eV and the PAW files Al_GW, Hf_sv_GW, La and O. The start is the lowest state of this charge in an earlier search of many sites, shapes and spins, in r²SCAN and HSE06. Its relaxation is in the meta-GGA r²SCAN, as a closed shell. That state's bonds, charges and core levels are used to choose at most three atoms, within 5.5 Å of the defect. On that structure, r²SCAN, the screened hybrid HSE06 and the GGA PBEsol give each one's binding energy as the difference of two total energies (ΔSCF), without and with a whole core hole. Its electron leaves the cell, the valence electrons relax, and the atoms and the other core electrons are held. The hole has no spin, and there is no spin–orbit coupling. Such an energy holds a constant of the PAW file, so only its shift is given, from a reference in the same supercell. Our own code aligns each cell with the perfect one by its far atoms' core levels, and takes out the potential of a charged defect's images, as Kumagai and Oba's point charges (Phys. Rev. B 89, 195205) in the crystal's calculated static permittivity. Bader charges are from critic2, with the smooth valence density summed in the whole density's basins, so they can differ from all-electron ones. The warm-ups start from neutral atoms' density, which in a charged cell draws a harmless warning from VASP's mixer (BRMIX).", "definitions": "A positive shift is to a higher binding energy. It's that between two peaks of one sample, with one Fermi level, in the limit of few defects. A defect that moves the Fermi level also moves all the peaks together, which isn't counted. A charged defect's own potential is counted, with no screening by free carriers or by a nearby defect of the other sign. The initial-state part is from the Kohn–Sham core level in the ground state, and the screening part is the rest, which is negative where the electrons screen the hole better than at the reference. The final state is the one that an SCF with a closed shell reached, and there are no satellites, widths or intensities. Few atoms lie beside a dilute defect, so a shift doesn't show that its peak could be seen. A small v is a vacancy.", "lab_check": "This method missed its lab check, whose mark was a mean miss of 25%. On 36 shifts of a host's atom with one or two known bonds changed, r²SCAN's mean miss was 0.63 eV, or 56% of the measured shifts' mean size (59% in HSE06 and 52% in PBEsol). Of the 34 that were measured at 0.3 eV or more, it gave 33 the right sign and 1 almost no shift, but it gave the smaller shift of Si–H in silicon the wrong sign. All are lines of O, C, Si, Ge or As, so no metal's line was checked, and none was measured at a lone defect in a bulk crystal. They are of the same bond at a surface, at an interface or in a film, where its strain, screening and charge differ. Our shift was too large in 13 of the 14 where our defect was charged (mostly O–H), and too small in 15 of the 22 where it was neutral. On 6 shifts between two forms of a guest, mostly in heavily doped or implanted samples, r²SCAN's mean miss was 2.55 eV (89%), with every sign right. Most of that miss is from two shifts in SiO₂ between forms of opposite charge, which it made about 2.5 times too large.", "known_error": "In our tests in r²SCAN, a cell about twice as large moved 35 shifts at 16 charged defects by a mean 0.02 eV (1.5% of their mean size) and at most 0.08, and 12 shifts at 6 neutral ones by a mean 0.04 eV (6%) and at most 0.15, at a deep defect in silicon. A cutoff of 600 eV with harder PAW files for the light elements moved 20 shifts by a mean 0.01 eV (0.7%). Like atoms' core levels in the perfect cells differ by up to 0.04 eV, and mostly by under 0.01, so a shift of under 0.1 eV means little. Searching 61 defects again, with three times the random moves, found a lower state at 7 of their 183 stable charges (4%).", "notes": ["In our tests on a few gas molecules, this PAW file for Hf, with its frozen core, made Hf 4f shifts from the HfO₂ molecule's line about 0.3 eV (19%) larger than all-electron ΔSCF's in PySCF."], "lines": [{"line": "Hf 4f", "atom": "Hf1", "which": "the defect's own Hf", "neighbours_in_r²SCAN": "6 O at 1.97 to 2.07 Å", "Bader_charge_in_r²SCAN_e": 2.53, "against": "the line of Hf_Al(+1) in the same crystal", "shift_eV": {"r²SCAN": -0.35, "HSE06": -0.36, "PBEsol": -0.33}, "agreement_between_methods": "The three methods agree on the sign. They span 0.03 eV, or 9% of their mean size.", "parts_in_r²SCAN_eV": {"initial_state": -0.37, "screening": 0.02}, "alignment_and_images_included_in_r²SCAN_eV": -0.57, "reference_sites_in_r²SCAN": [{"neighbours": "6 O at 2.02 Å", "Bader_charge_e": 2.52}]}, {"line": "O 1s", "atom": "O2", "which": "the O whose bonds the defect changes most, or one of several such, which is on or near a site of its own, 2.0 Å from the nearest part of the defect", "neighbours_in_r²SCAN": "1 Al at 1.81 Å, 1 Hf at 1.97 Å and 3 La at 2.71 to 2.78 Å", "Bader_charge_in_r²SCAN_e": -1.43, "against": "the line of O in the perfect crystal", "shift_eV": {"r²SCAN": -0.16, "HSE06": -0.15, "PBEsol": -0.18}, "agreement_between_methods": "The three methods agree on the sign. They span 0.03 eV, or 18% of their mean size.", "parts_in_r²SCAN_eV": {"initial_state": -0.13, "screening": -0.03}, "alignment_and_images_included_in_r²SCAN_eV": -0.38, "reference_sites_in_r²SCAN": [{"neighbours": "2 Al at 1.90 Å and 4 La at 2.52 to 2.85 Å", "Bader_charge_e": -1.55}]}, {"line": "O 1s", "atom": "O9", "which": "of the O at and around the defect, the one with the largest initial-state shift, which is on or near a site of its own, 2.7 Å from the nearest part of the defect", "neighbours_in_r²SCAN": "2 Al at 1.87 to 1.88 Å and 3 La at 2.59 to 2.66 Å", "Bader_charge_in_r²SCAN_e": -1.56, "against": "the line of O in the perfect crystal", "shift_eV": {"r²SCAN": -0.51, "HSE06": -0.53, "PBEsol": -0.49}, "agreement_between_methods": "The three methods agree on the sign. They span 0.04 eV, or 8% of their mean size.", "parts_in_r²SCAN_eV": {"initial_state": -0.59, "screening": 0.08}, "alignment_and_images_included_in_r²SCAN_eV": -0.37, "reference_sites_in_r²SCAN": [{"neighbours": "2 Al at 1.90 Å and 4 La at 2.52 to 2.85 Å", "Bader_charge_e": -1.55}]}], "structure_in_r²SCAN": {"shape": "One Hf lies on a 6-fold site of Al, with 6 O at 1.97 to 2.07 Å. A 12-fold site of La is empty, 3.18 Å from the Hf.", "largest_force_eV_per_Å": 0.03, "triplet_above_the_closed_shell_at_this_structure_and_k_point_eV": 4.66, "nearest_and_most_shifted_atoms": {"columns": "atom, x, y and z (Å from the defect's middle), Bader charge (e), and initial-state shift (eV; Hf 4f, La 3d and O 1s) from its own site in the perfect crystal, or for one of the defect's own atoms from its reference", "rows": ["Hf1 1.300 -0.750 -0.531 +2.53 -0.37", "O2 -0.085 -1.568 0.605 -1.43 -0.13", "O3 0.139 0.206 -1.833 -1.44 -0.01", "O4 1.673 0.851 0.609 -1.44 +0.12", "O5 1.142 -2.407 -1.738 -1.47 +0.04", "O6 2.692 -1.815 0.555 -1.47 +0.04", "O7 2.920 -0.191 -1.691 -1.47 +0.02", "O8 -3.974 0.746 0.533 -1.56 -0.56", "O9 0.056 3.072 0.511 -1.56 -0.59", "O10 -2.631 1.667 2.808 -1.55 -0.40", "O11 -2.619 -0.183 -1.749 -1.55 -0.42", "O12 0.173 1.432 2.810 -1.55 -0.43", "O13 -1.467 -0.882 2.841 -1.54 -0.45", "O14 -1.464 2.397 -1.780 -1.54 -0.45", "O15 -2.738 3.251 0.532 -1.55 -0.30", "O16 -2.782 -1.783 0.546 -1.54 -0.33", "La17 -1.308 3.856 -3.844 +2.13 -0.37"]}, "references": {"Hf_Al(+1)": "One Hf lies on a 6-fold site of Al, with 6 O at 2.02 Å."}, "primitive_cell_Å": ["-2.6844 1.5498 4.3704", "-2.6844 -1.5498 -4.3704", "0.0000 -3.0997 4.3704"], "supercell_matrix": [[-1, 1, -1], [-1, 1, 3], [3, 1, -1]], "nearest_image_Å": 13.1}, "run_times": ["r²SCAN relaxation in VASP, with core levels and a triplet's single point, 2 runs (159 to 160 atoms): 1,157 to 4,847 s each on 16 vCPUs (AMD EPYC).", "r²SCAN relaxation of the perfect cell in VASP, with core levels (160 atoms): 335 s on 16 vCPUs (Intel Xeon).", "r²SCAN single point in VASP, and its Bader charges in critic2, 3 runs (159 to 160 atoms): 338 to 492 s each on 16 vCPUs (AMD EPYC, Intel Xeon).", "r²SCAN single points without a core hole and with each, in VASP, from a semilocal warm-up, 3 runs (159 to 160 atoms): 639 to 2,117 s each on 16 vCPUs (AMD EPYC, Intel Xeon).", "HSE06 single point without a core hole, in VASP, from a semilocal warm-up, 3 runs (159 to 160 atoms): 1,939 to 2,750 s each on 16 vCPUs (AMD EPYC, Intel Xeon).", "HSE06 single point with a core hole, in VASP, from a semilocal warm-up, 5 runs (159 to 160 atoms): 1,308 to 2,411 s each on 16 vCPUs (AMD EPYC, Intel Xeon).", "PBEsol single points without a core hole and with each, in VASP, from a semilocal warm-up, 3 runs (159 to 160 atoms): 439 to 880 s each on 16 vCPUs (AMD EPYC, Intel Xeon).", "PBEsol single point without a core hole, in VASP, from a semilocal warm-up (160 atoms): 353 s on 16 vCPUs (AMD EPYC)."]}